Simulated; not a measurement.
{"formula": "LaZn2AsN", "space_group": "Cmcm", "property": "Bader charges", "method": {"name": "r²SCAN, with Bader's analysis of the density", "program": "our DFT code", "known_error": "In our tests on over 100 crystals, our DFT code's and VASP's mean charges of an element differed by 0.01 e in the median, and by about 0.3 e at most, in perchlorates, where our DFT code's match a calculation with all the electrons."}, "notes": ["A Bader charge is not an oxidation state: in a salt it's usually smaller, and in an alloy it also counts how the atoms share the space.", "Our own script averages the atoms' charges, and gives any maximum of the density on a bond between two like atoms of a non-metal or metalloid to those atoms.", "Electrons between the atoms, as in an electride, count as an atom's unless the density has a maximum there."], "structure": {"cell": {"a": 3.826, "b": 11.26, "c": 7.94}, "sites": [["La", "4c", 0, 0.4575, 0.25], ["Zn", "8f", 0, 0.17, 0.0469], ["As", "4c", 0, 0.7317, 0.25], ["N", "4a", 0, 0, 0]], "relaxed_in": "r²SCAN", "starting_structure": "a calculated one from the Alexandria database"}, "values": {"mean_charges_e": {"La": 1.76, "Zn": 0.5, "As": -1.09, "N": -1.68}, "mean_basin_volumes_Å3": {"La": 20.8, "Zn": 13.3, "As": 22.7, "N": 15.6}}, "ground_state": {"method": "r²SCAN", "program": "our DFT code", "energy_above_hull_meV_per_atom": 68, "magnetic_order": "none"}, "run_times": {"this_property": ["Our DFT code, r²SCAN single point with Bader charges (10 atoms, 540 k-points): 39 s on 4 vCPUs (AMD EPYC)."]}}